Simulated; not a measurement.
{"formula": "Cs2NaHoCl6", "space_group": "Fm-3m", "property": "Seebeck coefficient against doping and temperature", "of": {"carriers": "electrons"}, "method": {"name": "Boltzmann equation at a constant relaxation time, on r²SCAN's bands with spin–orbit coupling and without rVV10", "program": "VASP 6.6.1 and BoltzTraP2 26.3.1", "known_error": "In our only tests with gaps over 1 eV in r²SCAN, on three oxides and TiCoSb, whose gaps reach 2.2 eV, it fell short of all 14 measured coefficients, typically by a third."}, "notes": ["The bands are VASP's, with its own PAW files, since our DFT code can't give spin–orbit coupling with the PAW files that we made to hold 4f in the core. So their gap without the coupling can differ from the ground state's.", "BoltzTraP2 interpolated the bands from 29 k-points that symmetry leaves distinct, and misses further points near the edges by about 1 meV.", "Each mass is that of one parabolic band with as many electrons and the same conductivity or Seebeck coefficient.", "While one sign of carrier conducts, the coefficient depends on how the relaxation time changes with energy, and not on its length. The second set of values has scattering in proportion to the density of states, which in doped crystals missed measurements by more, nearly always falling short, and sometimes had the wrong sign.", "Doping only moves the Fermi level in the static crystal's bands, which is crude at 10²¹ per cm³. Phonon drag and polarons are left out, and whether the crystal can be so doped or so heated isn't calculated.", "The remaining notes are on the crystal's structure and ground state.", "Ho is calculated as trivalent, with its 4f electrons held in the core, so their moment and levels are left out. Its PAW file is pslibrary's, regenerated with an added f projector that was set by agreement with VASP.", "The gap in r²SCAN+rVV10 is usually too narrow, but the 4f levels that are left out, above all Pr's and Tb's, can really lie inside a wide gap, and make the real one narrower still."], "caution": "Some of these results are doubtful; see the notes after them.", "structure": {"cell": {"a": 10.611}, "sites": [["Cs", "8c", 0.25, 0.25, 0.25], ["Na", "4a", 0, 0, 0], ["Ho", "4b", 0.5, 0.5, 0.5], ["Cl", "24e", 0.2548, 0, 0]], "relaxed_in": "r²SCAN+rVV10", "starting_structure": "a calculated one from the Materials Project"}, "values": {"net_doping_per_cm3": [1e+18, 1e+19, 1e+20, 1e+21], "seebeck_coefficient_microvolt_per_K": {"300 K": [-614, -417, -228, -89], "600 K": [-720, -522, -327, -149], "900 K": [-772, -573, -376, -186]}, "seebeck_coefficient_with_scattering_by_density_of_states_microvolt_per_K": {"300 K": [-542, -346, -161, -26], "600 K": [-642, -444, -250, -78], "900 K": [-704, -506, -309, -126]}, "conductivity_over_relaxation_time_1e18_per_ohm_m_s": {"300 K": [0.017, 0.17, 1.7, 13], "600 K": [0.013, 0.13, 1.3, 11], "900 K": [0.01, 0.1, 0.99, 8.7]}, "fermi_level_above_the_conduction_band_bottom_eV": {"300 K": [-0.12, -0.06, 0.01, 0.12], "600 K": [-0.31, -0.19, -0.06, 0.08], "900 K": [-0.52, -0.34, -0.16, 0.04]}, "conductivity_mass_in_electron_masses": {"300 K": [1.6, 1.7, 1.7, 2.1], "600 K": [2.1, 2.1, 2.2, 2.6], "900 K": [2.8, 2.8, 2.9, 3.2]}, "seebeck_mass_in_electron_masses": {"300 K": [2.6, 2.6, 2.6, 3.2], "600 K": [2.9, 2.9, 2.9, 3.0], "900 K": [2.9, 2.9, 2.9, 2.8]}, "highest_power_factor_over_relaxation_time_1e10_W_per_m_K2_s": {"300 K": 11, "600 K": 25, "900 K": 30}, "doping_at_that_power_factor_per_cm3": {"300 K": 5e+20, "600 K": 8e+20, "900 K": 1e+21}, "seebeck_coefficient_at_that_power_factor_microvolt_per_K": {"300 K": -120, "600 K": -163, "900 K": -186}, "gap_of_these_bands_eV": 5.73}, "ground_state": {"method": "r²SCAN+rVV10", "program": "our DFT code", "energy_above_hull_meV_per_atom": 0, "magnetic_order_without_4f_moments": "none"}, "notes_on_the_results": {"notes": ["The bands have a gap of 5.73 eV, against a gap of 5.82 eV without spin–orbit coupling. The 4f electrons of Ho are held in the core. That leaves out their moments, which would scatter the carriers, and their levels, which may lie in the gap and trap them.", "Within 0.3 eV of their bottom, the conduction bands have minima at Γ (one valley, shared by 2 bands) and at Γ (one valley, 0.15 eV higher).", "The highest power factor is sought among the dopings of 10¹⁷ to 10²¹ per cm³ that give the coefficient the carriers' own sign, and leave the Fermi level within 0.5 eV of the gap. At 900 K it is still rising at one of those limits."]}, "run_times": {"this_property": ["VASP, r²SCAN single point, 2 runs (10 atoms): 66 s (16 k-points, light settings) and 2.0 min (4×4×4 k-mesh) on 4 vCPUs (AMD EPYC).", "VASP, r²SCAN single point with band energies (10 atoms, 3×3×3 k-mesh, bands at 22 k-points): 4.3 min on 16 vCPUs (AMD EPYC).", "VASP, r²SCAN+SOC single point with band energies, 2 runs (10 atoms, 3×3×3 k-mesh): 14 min (bands at 10 k-points) and 25 min (bands at 39 k-points) on 16 vCPUs (AMD EPYC).", "BoltzTraP2, band interpolation and Boltzmann transport (10 atoms, 14 bands, 29 irreducible k-points): 5 s on 4 vCPUs (AMD EPYC).", "BoltzTraP2, band interpolation and search for valleys (10 atoms, 14 bands, 29 irreducible k-points): 2 s on 4 vCPUs (AMD EPYC).", "Together these used 12 vCPU-hours."]}}